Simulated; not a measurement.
{"material": "amorphous Ge₄₆S₅₄", "nominal_atomic_percent": {"Ge": 46.0, "S": 54.0}, "how_its_cells_were_made": "A learned potential (a NEP) cooled 6 melts of about 100 atoms (starting temperature 1200 K) at 0.7 K/ps, under 0.3 GPa, and another, PET-MAD, annealed them. VASP, in r²SCAN+rVV10 without spin, then relaxed each glass's atoms and volume at 0 K. The melts were cooled under a load, which was chosen to bring six trial glasses near their measured densities. So fast a quench leaves more disorder than a real glass has, and the composition may really crystallise or unmix.", "cells": 6, "density": {"method": "The volume that VASP's r²SCAN+rVV10 gave after the learned potential's quench.", "known_error": "It was about 4% under the measured density in 32 chalcogenide glasses and films.", "g_per_cm3": 3.47}, "thermal_conductivity": {"method": "Calculated by the harmonic theory of Allen and Feldman, in r²SCAN+rVV10 without spin, by our plane-wave PAW DFT code. That relaxed each cell's atoms again at its volume, to 0.003 eV/Å, and found its force constants by perturbation theory, at 300 eV and Γ. They were interpolated to 4×4×4 wavevectors, with the long-ranged forces of the Born charges. Those forces are left out in cells 1 and 5, and the levels there are smeared by 0.05 eV. A mode's diffusivity sums its couplings to the others by the heat flux, and we gave that sum's delta function a Gaussian's standard deviation of 0.57 to 0.59 meV, which is four spacings of the lower half of the modes. The modes have Bose–Einstein statistics, and the structure is frozen at every temperature. Anharmonicity, the long free paths of sound waves, any electrons' heat and a film's interfaces are left out.", "known_error": "It usually reads low, and it failed its check on changes. For about 35 chalcogenide glasses and films at room temperature, it gave a median of about 0.75 of the measured value, and 0.6 to 1.15 for eight in ten. Most bulk selenides read about 0.7, as did Ge₂Sb₂Te₅, the best-measured film, while one laboratory's films and two Te-rich glasses mostly read high. It followed the changes among bulk Ge–Ga–Se glasses, but among like tellurides it did worse than assuming none. Other temperatures are unchecked, and many such glasses soften or crystallise below 600 K.", "numerical_tests": "In tests on about ten chalcogenide cells, another k-point moved the value at 300 K by up to 4%, and the recommended 500 eV by about 1% at most. Leaving out the Born charges' forces lowered it by 2 to 6%. VASP's force constants, with our own sum, gave 7% more in one cell. Twice the atoms moved GeSe₂'s by −1 ± 3%.", "cautions": ["Some of these results are doubtful; see the notes after them."], "at_300_k_w_per_m_k": 0.249, "its_standard_error_over_the_cells": 0.005, "by_cell_at_300_k_w_per_m_k": {"1": 0.247, "2": 0.268, "3": 0.248, "4": 0.254, "5": 0.232, "6": 0.246}, "thermal_diffusivity_at_300_k_mm2_per_s": 0.161, "by_temperature_w_per_m_k": {"100 K": 0.202, "150 K": 0.227, "200 K": 0.239, "250 K": 0.245, "300 K": 0.249, "400 K": 0.253, "500 K": 0.255, "600 K": 0.257}, "notes_on_the_results": {"cautions": ["In cell 4, some interpolated modes away from Γ are imaginary, and are left out.", "Cell 1: Its response to a field was very uneven, or off by over 10% by the program's estimate, so it was run again without the field."]}}, "minimum_thermal_conductivity": {"method": "Cahill and Pohl's formula, for comparison, with the speeds of sound from Voigt's averages of VASP's r²SCAN+rVV10 elastic constants. For those a learned potential proposed how the ions follow a strain.", "known_error": "It reads high. For about 35 chalcogenides, the value at 300 K was a median 1.3 times the measured one, and 1.1 to 2.1 for eight in ten. Such cells' Young's moduli average about 14% under the measured ones, so the speeds are probably a little low.", "longitudinal_and_transverse_speeds_km_per_s": [3.35, 1.88], "at_300_k_w_per_m_k": 0.46, "at_high_temperature_w_per_m_k": 0.47}, "thermodynamics": {"method": "Our harmonic sums over the same r²SCAN+rVV10 modes of our DFT code, at constant volume.", "known_error": "They weren't checked against measurements. They leave out anharmonicity, expansion, the glass transition and the configurational entropy.", "heat_capacity_j_per_g_k": {"100 K": 0.271, "150 K": 0.353, "200 K": 0.4, "250 K": 0.428, "300 K": 0.445, "400 K": 0.464, "500 K": 0.474, "600 K": 0.479}, "vibrational_entropy_at_300_k_j_per_k_and_mole_of_atoms": 32.3, "zero_point_energy_mev_per_atom": 37.8}, "vibrations": {"method": "Our sums over the same harmonic r²SCAN+rVV10 modes and Allen–Feldman diffusivities of our DFT code, with the cells pooled. A participation ratio is 1 where all atoms share a mode's energy equally.", "known_error": "They weren't checked against measurements. In four cells of various glasses, VASP's wavenumbers agreed within about 5 cm⁻¹ (root mean square). So small a cell describes the lowest band poorly, and overstates a localised mode's participation ratio.", "columns": ["per cent of the modes", "their mean diffusivity in mm²/s", "per cent of the conductivity at 300 K", "their mean participation ratio at Γ", "per cent of the infrared intensity at Γ, by the Born charges of cells 2, 3, 4 and 6"], "by_wavenumber_per_cm": {"0 to 50": [6.8, 0.517, 24.0, 0.41, 0.7], "50 to 100": [17.8, 0.287, 34.6, 0.44, 3.7], "100 to 150": [18.5, 0.171, 21.1, 0.41, 7.7], "150 to 200": [12.1, 0.1, 7.8, 0.3, 8.6], "200 to 250": [8.2, 0.061, 3.1, 0.17, 11.5], "250 to 300": [8.7, 0.044, 2.3, 0.12, 16.4], "300 to 350": [11.7, 0.051, 3.3, 0.16, 23.5], "350 to 400": [11.4, 0.053, 3.2, 0.15, 21.5], "400 to 450": [4.7, 0.026, 0.6, 0.08, 6.5]}}, "dielectric_response": {"method": "Perturbation theory in r²SCAN+rVV10 by our DFT code, on one shifted k-point, with the ions' part from the harmonic modes at Γ. One soft mode can dominate that part in a cell, so these are medians over cells 2, 3, 4 and 6.", "known_error": "These weren't checked against measurements, and defect levels in a quenched cell's gap can inflate them. In 99 chalcogenide cells the electronic constant was a median 6% above that of a method in VASP, and the static one 9%. In cells 2, 3, 4 and 6, the program warned that the k-points may be too few for this response.", "electronic_dielectric_constant": 7.96, "static_dielectric_constant": 15.0, "mean_born_charges_e": {"Ge": 2.18, "S": -1.86}}, "run_times": ["r²SCAN+rVV10 relaxation, perturbation theory with a field and Allen–Feldman sums in our DFT code, 5 runs (100 atoms): 522 to 616 s each on 16 vCPUs (AMD EPYC).", "r²SCAN+rVV10 relaxation, perturbation theory and Allen–Feldman sums in our DFT code, 2 runs (100 atoms): 466 to 509 s each on 16 vCPUs (AMD EPYC)."]}